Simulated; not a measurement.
{"reaction": "AlH2(OEt) → AlH3 + MeCHO", "what": "β-Hydride elimination from OEt in ethoxodihydridoaluminium, in the gas", "ligands": {"OEt": "ethoxo"}, "about": "Each species is calculated as one uncharged molecule in vacuum, in its lowest form found, whatever its form in a real solid, liquid or vapour. Molecules are chosen to fill series, and some have never been made.", "series": ["β-Hydride elimination from OEt in MH2(OEt), in the gas", "β-Hydride elimination from X in AlH2X, in the gas", "β-Hydride elimination from OEt in Al(OEt)Z2, in the gas"], "method": {"program": "The DFT code, in Gaussian basis sets, with all electrons and scalar relativity (X2C).", "structures": "Shapes, conformers and spins were searched with the learned potential OrbMol-v2. The lowest few of each spin were then relaxed in PBE0-D3(BJ), which also gave the harmonic vibrations. That used x2c-TZVPPall on C and H, and the energies' basis on other atoms.", "energies": "Single points on those structures, each with a search for lower electronic states, in x2c-TZVPPall (quadruple zeta from K on) with added diffuse functions, and with no counterpoise correction. Open shells are unrestricted, and so is a singlet where that lowers it. Each species has the spin that is lowest in ωB97M-V, which is the main method. ωB97M(2) is a double hybrid.", "CCSD(T)": "On restricted Hartree–Fock orbitals, in x2c-TZVPPall, plus MP2's change on going to x2c-QZVPPall with added diffuse functions. Hf to Hg instead have cc-pwCVTZ-PP and cc-pwCVQZ-PP, with core potentials. The valence is correlated, with any shells just under it, and the rest is frozen. It isn't extrapolated to a complete basis.", "thermal_terms": "An ideal gas at 1 bar, of rigid rotors with PBE0-D3(BJ)'s unscaled harmonic vibrations. The entropy of modes under about 100 cm⁻¹ is damped by Grimme's formula. Only one conformer counts, so entropies and free energies of floppy molecules are rough. All the methods share these terms, and the spin–orbit shift.", "charges_and_bond_orders": "Intrinsic charges and spin populations come from the DFT code's own form of intrinsic atomic orbitals, and bond orders are Wiberg–Mayer indices in similar orbitals.", "spin_orbit_coupling": "Only degenerate radicals' first-order lowering is counted, from their PBE0 orbitals, or for a free atom from the DFT code's built-in PBE atom."}, "check_against_measurements": "This kind of step is unchecked, as the check had no such case. On 16 measured enthalpies of reductive elimination (of H2, CH4, SiH4 or a halogen, mostly from groups 13 and 14), ωB97M-V is off by a mean of 11 kJ/mol (3.7%), and passes the marks that were set beforehand.", "check_of_the_search": "Of 139 random reactions that were searched again, with 2.5 times the effort and other random starts, 0 of 263 species and 2 of 32 saddles came out over 4 kJ/mol lower. The largest fall in a barrier was 41 kJ/mol (13%). The reaction enthalpies moved by a mean of 0.1 kJ/mol (0.04%). That leaves out 1 whose repeat hadn't ended.", "products_less_reactants": {"enthalpy_at_298_K_kJ_per_mol": {"ωB97M-V": 199.3, "PBE0-D3(BJ)": 202.7, "r²SCAN-D4": 203.7, "ωB97M(2)": 198.0, "CCSD(T)": 201.3}, "agreement": "The 5 values agree on its sign. They span 6 kJ/mol, or 3% of ωB97M-V's.", "its_parts_kJ_per_mol": {"ωB97M-V electronic energy": 221.3, "spin–orbit shift": 0.0, "PBE0-D3(BJ) zero-point energy": -25.9, "heating to 298 K": 4.0}, "PBE0-D3(BJ)_entropy_at_298_K_J_per_mol_K": 140, "ωB97M-V_Gibbs_energy_at_1_bar_kJ_per_mol": {"298 K": 157, "500 K": 128, "700 K": 99}, "D3(BJ)_dispersion's_part_of_PBE0's_value_kJ_per_mol": 5.4}, "barrier": {"path": "One step, in the reactant's spin, in which a hydrogen moves from the ligand's β carbon to the centre, through a four-membered ring. No other mechanism was searched, and one may be faster.", "search": "It's the lowest found in 16 tries with the learned potential OrbMol-v2, refined in PBE0-D3(BJ). It was followed downhill to both sides in PBE0-D3(BJ) too.", "check_against_measurements": "This reaction counts as unchecked, as the check had too few cases like it. A check on 9 measured activation energies (of β-hydride elimination from alkyls of B, Al and Ga, and of the decay of SiH4, Si2H6 and GeH4) missed its marks, as only 5 gave a saddle in PBE0. With ωB97M-V added for such saddles, 9 of the same cases give one, and ωB97M-V is off by a mean of 10 kJ/mol (6.3%), and most on Si2H6, whose saddle lies under its products. Its changes between like molecules are 83% off, and too few are clear for a verdict.", "notes": ["In enthalpy the saddle lies below the separate products, so parting those takes more than this barrier."], "from_the_separate_reactants_to_the_saddle_without_tunnelling": {"enthalpy_at_298_K_kJ_per_mol": {"ωB97M-V": 147.9, "PBE0-D3(BJ)": 144.0, "r²SCAN-D4": 135.8, "ωB97M(2)": 151.3, "CCSD(T)": 155.1}, "agreement": "The 5 values agree on its sign. They span 19 kJ/mol, or 13% of ωB97M-V's.", "its_parts_kJ_per_mol": {"ωB97M-V electronic energy": 165.7, "spin–orbit shift": 0.0, "PBE0-D3(BJ) zero-point energy": -17.0, "heating to 298 K": -0.8}, "PBE0-D3(BJ)_entropy_at_298_K_J_per_mol_K": -6, "ωB97M-V_Gibbs_energy_at_1_bar_kJ_per_mol": {"298 K": 150, "500 K": 150, "700 K": 150}, "D3(BJ)_dispersion's_part_of_PBE0's_value_kJ_per_mol": -0.9}, "saddle_in_PBE0-D3(BJ)": {"imaginary_wavenumber_cm⁻¹": 234, "breaking": [{"bond": "C–H", "length_Å": 2.196, "order": 0.1}, {"bond": "Al–O", "length_Å": 1.968, "order": 0.35}], "forming": [{"bond": "Al–H", "length_Å": 1.645, "order": 0.74}], "moving_hydrogen's_intrinsic_charge_e": -0.27, "centre's_intrinsic_charge_e": 0.66, "atoms_Å": "Al 0.000 0.000 0.000; H -0.792 0.503 1.281; H -0.662 -0.759 -1.224; C 3.501 -0.888 -0.252; C 2.325 -0.589 0.588; O 1.320 -1.320 0.625; H 3.917 0.034 -0.658; H 3.254 -1.592 -1.043; H 4.266 -1.327 0.400; H 1.225 0.996 -0.460; H 2.425 0.232 1.310"}}, "rates": {"method": "Transition-state theory for this one path, with no tunnelling or recrossing. It's capped where the step or its reverse would outrun the collisions of hard spheres 5 Å across. It's the forward rate alone, in the high-pressure limit, so a small molecule at a reactor's pressure can be far slower, and a surface far faster. The rates aren't checked against measurements, and an error of 10 kJ/mol changes one 8-fold at 300 °C. The methods share their entropies, whose error can be tenfold too, and isn't in the spread.", "200 °C": {"log10_of_the_rate_per_s": {"ωB97M-V": -4.6, "PBE0-D3(BJ)": -5.0, "r²SCAN-D4": -5.1, "ωB97M(2)": -4.5, "CCSD(T)": -4.8}, "spread_across_methods_in_powers_of_ten": 0.6, "in_ωB97M-V": {"set_by": "the products' parting", "ΔH_kJ_per_mol": 199, "log10_of_the_prefactor_of_exp(−ΔH/RT)_per_s": 17.4}}, "300 °C": {"log10_of_the_rate_per_s": {"ωB97M-V": -0.8, "PBE0-D3(BJ)": -1.1, "r²SCAN-D4": -1.2, "ωB97M(2)": -0.9, "CCSD(T)": -1.3}, "spread_across_methods_in_powers_of_ten": 0.5, "in_ωB97M-V": {"set_by": "the products' parting", "ΔH_kJ_per_mol": 199, "log10_of_the_prefactor_of_exp(−ΔH/RT)_per_s": 17.3}}, "400 °C": {"log10_of_the_rate_per_s": {"ωB97M-V": 1.5, "PBE0-D3(BJ)": 1.7, "r²SCAN-D4": 1.6, "ωB97M(2)": 1.2, "CCSD(T)": 0.9}, "spread_across_methods_in_powers_of_ten": 0.7, "in_ωB97M-V": {"set_by": "the saddle", "ΔH_kJ_per_mol": 148, "log10_of_the_prefactor_of_exp(−ΔH/RT)_per_s": 13.0}}}, "species": [{"species": "AlH2(OEt)", "name": "ethoxodihydridoaluminium", "formula": "C2H7AlO", "spin": "singlet", "starts_relaxed": {"by the learned potential": 32, "by DFT, until clearly higher": 2}, "in_PBE0-D3(BJ)": {"bonds_to_the_centre": [{"ligand": "H", "count": 2, "distances_Å": {"Al–H": 1.584}, "bond_order": 0.89, "relaxed_force_constant_N_per_m": 211, "ligand's_intrinsic_charge_e": -0.25}, {"ligand": "OEt", "count": 1, "distances_Å": {"Al–O": 1.687}, "bond_order": 0.84, "relaxed_force_constant_N_per_m": 406, "ligand's_intrinsic_charge_e": -0.48}], "angles_degrees": {"H–Al–H": [125], "H–Al–O": [116, 119]}, "centre's_charge_e": {"intrinsic": 0.97, "Bader": 2.31}, "dipole_moment_D": 0.91, "highest_filled_level_eV": -8.04, "orbital_gap_eV": 6.99, "zero_point_energy_kJ_per_mol": 219.9, "entropy_at_298_K_J_per_mol_K": 329, "strongest_harmonic_infrared_bands_[cm⁻¹,km/mol]": [[610, 222], [780, 263], [1200, 204], [1921, 146], [1958, 184]], "atoms_Å": "Al 0.000 0.000 0.000; H -0.063 0.117 1.578; H -1.121 -0.637 -0.905; C 3.749 0.368 -0.687; C 2.540 1.209 -0.346; O 1.360 0.599 -0.799; H 4.667 0.870 -0.373; H 3.799 0.194 -1.763; H 3.701 -0.601 -0.186; H 2.626 2.192 -0.824; H 2.501 1.384 0.739"}}, {"species": "AlH3", "name": "aluminium trihydride", "formula": "H3Al", "spin": "singlet", "starts_relaxed": {"by the learned potential": 16, "by DFT, until clearly higher": 3}, "in_PBE0-D3(BJ)": {"bonds_to_the_centre": [{"ligand": "H", "count": 3, "distances_Å": {"Al–H": 1.584}, "bond_order": 0.93, "relaxed_force_constant_N_per_m": 212, "ligand's_intrinsic_charge_e": -0.23}], "angles_degrees": {"H–Al–H": [120]}, "centre's_charge_e": {"intrinsic": 0.7, "Bader": 2.22}, "dipole_moment_D": 0.0, "highest_filled_level_eV": -8.57, "orbital_gap_eV": 6.8, "zero_point_energy_kJ_per_mol": 48.1, "entropy_at_298_K_J_per_mol_K": 208, "strongest_harmonic_infrared_bands_[cm⁻¹,km/mol]": [[702, 324], [785, 414], [1927, 516]], "atoms_Å": "Al 0.000 0.000 0.000; H 0.311 0.949 -1.230; H 1.128 -0.303 1.071; H -1.438 -0.645 0.160"}}, {"species": "MeCHO", "name": "acetaldehyde", "formula": "C2H4O", "smiles": "CC=O", "spin": "singlet"}], "run_times": ["search over shapes, conformers and spins, with the learned potential OrbMol-v2, 3 runs (4 to 11 atoms): 11 to 68 s each on 4 vCPUs (AMD EPYC, Intel Xeon).", "PBE0-D3(BJ) relaxations and vibrations, in the DFT code, 3 runs (4 to 11 atoms): 22 to 78 s each on 4 vCPUs (AMD EPYC).", "single points in four functionals, with PBE0's charges and bond orders, in the DFT code, 4 runs (4 to 11 atoms): 12 to 70 s each on 4 vCPUs (AMD EPYC).", "CCSD(T) in a triple-zeta basis, and MP2 in a quadruple-zeta one, in the DFT code, 2 runs (11 atoms): 26 to 34 s each on 8 vCPUs (AMD EPYC).", "CCSD(T) in a triple-zeta basis, and MP2 in a quadruple-zeta one, in the DFT code, 2 runs (4 to 7 atoms): 5 to 10 s each on 4 vCPUs (AMD EPYC).", "search for the saddle point, with the learned potential OrbMol-v2 (11 atoms): 75 s on 4 vCPUs (Intel Xeon).", "PBE0-D3(BJ) saddle search and vibrations, in the DFT code (11 atoms): 206 s on 4 vCPUs (AMD EPYC)."]}